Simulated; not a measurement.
{"formula": "La3MoO6", "space_group": "R-3", "property": "dielectric response", "method": {"name": "r²SCAN+U (U = 2.7 eV on Mo) finite displacements for the vibrations and the Born charges, by forces and Berry phases, and HSE06 perturbation theory for the electronic permittivity, at 0 K, in its magnetic order and averaged over that order's domains", "program": "dft", "known_error": "In our tests of this method on magnetic insulators in which HSE06 gave a value, most of them with a U, the electronic permittivity was typically 5% from the measured one (12 crystals, whose mean errors reached 10%), and the static one typically 7% (15, many measured at room temperature, whose mean errors reached 21%), but no tested crystal had a moment on a 4d or 5d metal."}, "notes": ["Perturbation theory here doesn't take r²SCAN with spin, so the electronic permittivity is HSE06's, on the same structure.", "The indices and the reflectance, at normal incidence, hold well below the gap and above the vibrations, and the polarisability is by Clausius and Mossotti's relation. A single permittivity is a mean over directions, and the single index and the reflectance follow from the mean electronic permittivity. The principal indices are listed lowest first, and the birefringence is their spread.", "Tensors have x along a and y in the plane of a and b, and a Born tensor is that of the atom at its site's listed position, with a row for each direction of the field. An element's sites are numbered in the structure's order.", "The listed frequencies are harmonic, at Γ and transverse, with each degenerate set given once. Stability away from Γ wasn't calculated.", "The remaining notes are on the crystal's structure and ground state.", "The gap in r²SCAN+U may be too narrow, but a U on Mo or W can also open a gap in a crystal that is really a metal.", "r²SCAN+U can choose the wrong magnetic order, or give one to a crystal that really has none."], "caution": "The crystal's structure or ground state is in some doubt; see the notes after the results.", "structure": {"cell": {"a": 10.1, "c": 11.221}, "sites": [["La", "18f", 0.0417, 0.2668, 0.2], ["Mo", "3a", 0, 0, 0], ["Mo", "3b", 0, 0, 0.5], ["O", "18f", 0.0279, 0.1851, 0.888], ["O", "18f", 0.0325, 0.2049, 0.405]], "relaxed_in": "r²SCAN+U (U = 2.7 eV on Mo)", "starting_structure": "a calculated one from the Alexandria database"}, "values": {"static_permittivity": 15.0, "electronic_permittivity": 4.16, "ionic_permittivity": 10.8, "refractive_index": 2.04, "principal_refractive_indices": [2.013, 2.053, 2.053], "birefringence": 0.04, "reflectance_below_the_gap": 0.117, "electronic_polarisability_Å3_per_formula_unit": 20.2, "static_permittivity_tensor": [[15.2, 0, 0], [0, 15.2, 0], [0, 0, 14.5]], "electronic_permittivity_tensor": [[4.22, 0, 0], [0, 4.22, 0], [0, 0, 4.05]], "born_charges_e": [{"site": "La", "mean": 4.1, "tensor": [[4.22, 0.03, 0.01], [0.03, 4.13, 0.17], [-0.08, 0.05, 3.95]]}, {"site": "Mo1", "mean": 2.86, "tensor": [[2.76, -0.01, 0], [0.01, 2.76, 0], [0, 0, 3.05]]}, {"site": "Mo2", "mean": 3.17, "tensor": [[3.72, 0.1, 0], [-0.1, 3.72, 0], [0, 0, 2.06]]}, {"site": "O1", "mean": -2.56, "tensor": [[-2.69, 0.17, -0.23], [0.17, -3.05, 0.5], [-0.27, 0.59, -1.94]]}, {"site": "O2", "mean": -2.55, "tensor": [[-2.22, 0.07, -0.08], [0.11, -2.56, 0.44], [-0.02, 0.47, -2.87]]}], "infrared_active_frequencies_cm-1": [81, 90, 132, 139, 166, 191, 206, 207, 262, 285, 300, 303, 316, 330, 349, 359, 390, 401, 458, 507], "permittivity_that_each_adds": [0.03, 0.06, 0.03, 0.29, 0.63, 1.53, 1.08, 0.48, 0.0, 0.4, 0.05, 1.65, 1.48, 1.34, 0.01, 0.68, 0.01, 0.76, 0.22, 0.06], "other_optical_frequencies_cm-1": [96, 117, 124, 146, 185, 205, 220, 250, 287, 297, 314, 317, 326, 379, 437, 517, 545, 565], "highest_polar_longitudinal_frequency_cm-1": 586}, "ground_state": {"method": "r²SCAN+U", "program": "dft", "energy_above_hull_meV_per_atom": 45, "magnetic_order": "antiferromagnetic", "kind_of_order_is_decided_in_this_method": false}, "notes_on_the_results": {"notes": ["Of the 10.8 that the ions add to the mean permittivity, 1.65 comes from the vibration at 303 cm⁻¹ (kinetic energy 87% O), 1.53 from that at 191 cm⁻¹ (54% Mo, 25% La and 21% O) and 1.48 from that at 316 cm⁻¹ (80% O and 17% Mo). The lowest vibration that adds 0.1 or more is at 139 cm⁻¹ (59% La, 26% Mo and 15% O), and adds 0.29. The polar vibrations' mean frequency, weighted by what each adds and taken over inverse squares, is 244 cm⁻¹. That leaves out those under 132 cm⁻¹, which together add only 0.10.", "The lowest optical vibration's kinetic energy is 85% La and 10% O, and the highest one's 99% O.", "The structure's symmetry forbids piezoelectricity.", "A comparison in PBEsol, with a U of 4.38 eV on Mo, on the crystal relaxed again, gave no result. One of its runs stopped before its end. That relaxation, and any run in PBEsol with phonons or Berry phases, count in this record's times, but not in its values.", "The remaining notes are on the crystal's structure and ground state.", "The magnetic order is undecided, since the lowest states are too close to rank with confidence."]}, "run_times": {"this_property": ["r²SCAN+U finite-difference Γ-point phonons with their ground state (40 atoms, 24 k-points, spin-polarised): 2.2 h on 16 vCPUs (AMD EPYC).", "r²SCAN+U single point with Berry-phase polarisation, 61 runs (40 atoms, 45 k-points, spin-polarised): 6.0 to 16 min each on 16 vCPUs (AMD EPYC), summing to 9.2 h.", "HSE06 single point (40 atoms, 8 k-points, spin-polarised): 77 s on 16 vCPUs (AMD EPYC).", "HSE06 DFPT permittivity and Born charges with their ground state (40 atoms, 8 k-points, spin-polarised): 69 min on 32 vCPUs (AMD EPYC).", "PBEsol+U single point, 2 runs (40 atoms, spin-polarised): 17 s (18 k-points) and 31 s (60 k-points) on 16 vCPUs (AMD EPYC).", "PBEsol+U relaxation (40 atoms, 18 k-points, spin-polarised, 6 steps): 31 s on 16 vCPUs (AMD EPYC).", "PBEsol+U single point with band energies, 2 runs (40 atoms, 60 k-points, spin-polarised): 54 s (bands at 14 k-points) and 2.2 min (bands at 80 k-points) on 16 vCPUs (AMD EPYC).", "PBEsol+U DFPT Γ-point phonons, permittivity and Born charges with their ground state, unfinished (40 atoms, 24 k-points, spin-polarised): 2.9 h on 16 vCPUs (AMD EPYC).", "Together these used 268 vCPU-hours."]}}